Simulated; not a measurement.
{"formula": "Ba6IrP2Br3", "space_group": "C2/m", "property": "Mössbauer parameters", "of": {"nucleus": "193Ir"}, "method": {"name": "r²SCAN+rVV10", "program": "dft", "known_error": "These runs use's own PAW data, which differ from the ground state's."}, "notes": ["Spin–orbit coupling is left out, which can move the gradients at and beside Ir. In our tests it moved some heavy elements' by next to nothing, and Bi's in Bi₂Se₃ by over half.", "The remaining notes are on the crystal's structure and ground state.", "In our tests on compounds of Rh, Ir, Pd, Pt or Au with oxygen or a halogen, the gap in r²SCAN+rVV10 was typically 30 to 50% narrower than HSE06's, which may itself be too wide."], "structure": {"cell": {"a": 7.955, "b": 13.778, "c": 8.254, "beta": 108.76}, "sites": [["Ba", "4i", 0.2528, 0, 0.789], ["Ba", "8j", 0.2321, 0.1617, 0.2112], ["Ir", "2a", 0, 0, 0], ["P", "4g", 0, 0.3335, 0], ["Br", "2d", 0, 0.5, 0.5], ["Br", "4h", 0, 0.1686, 0.5]], "relaxed_in": "r²SCAN+rVV10", "starting_structure": "a calculated one from the Alexandria database"}, "values": {"sites": {"Ir": {"isomer_shift_mm_per_s": 3.35, "quadrupole_splitting_mm_per_s": 0.02, "Vzz_1e21_V_per_m2": 0.142, "asymmetry": 0.78, "Vzz_axis": "towards a neighbouring Ba"}}}, "ground_state": {"method": "r²SCAN+rVV10", "program": "dft", "energy_above_hull_meV_per_atom": 1, "magnetic_order": "none"}, "notes_on_the_results": {"notes": ["The parameters are for atoms at rest. Velocities are for the γ ray of 73 keV. The splitting has the sign of eQVzz, for the ground level's tabulated quadrupole moment Q of +751 mb (Stone, IAEA, INDC(NDS)-0833, 2021).", "By Löwdin's projections in the DFT code, Ir's d orbitals hold 8.45 electrons, and dxy + dx²−y² − (dxz + dyz)/2 − dz² is 0.00, with z along the axis of Vzz. These counts move charge from anions to cations, so they compare only between sites with like neighbours, and to about 0.03 electron. A positive imbalance makes Vzz more positive, but uneven p orbitals, which aren't counted, often outweigh it.", "The isomer shift is against Ir metal, from the density at the nucleus by a straight line that is fitted to the measured shifts of 7 sites. So few sites make the known error itself unsure, and five of them are complex ions, which we calculated in salts of our own choice."]}, "run_times": {"this_property": ["r²SCAN+rVV10 single point with electric field gradients (12 atoms, 100 k-points): 37 s on 4 vCPUs (Intel Xeon).", "r²SCAN+rVV10 single point (12 atoms, 100 k-points): 24 s on 16 vCPUs (Intel Xeon).", "Together these used 8.9 vCPU-minutes."]}}